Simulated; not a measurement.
{"formula": "TiMo3N4", "space_group": "Pm-3m", "property": "lattice thermal conductivity", "of": {"temperature_K": 300}, "method": {"name": "harmonic phonons by finite displacements in r²SCAN", "program": "Our DFT code for the forces and phonopy 4.13 for the interpolation, with our own scripts for the force constants and sums", "known_error": "In our tests of r²SCAN, 11 of 136 crystals with a measured structure had an imaginary mode, and in 7 crystals whose lowest mode was at 20i to 73i cm⁻¹, VASP's lay within 9 cm⁻¹ of it."}, "notes": ["Its magnetic state has less symmetry than its space group, as has any distortion that comes with it, which can split modes, and where it makes two kinds of one named point, the softer is listed.", "The electrons are smeared by 0.15 eV, which weakens any anomaly that comes from the Fermi surface.", "The k-points can move a metal's low modes far: in our tests a denser mesh raised one by half in one metal, and made a large imaginary one real in another.", "The spectrum is that of this magnetic state, and weak moments that the real metal lacks could hide an instability."], "caution": "Some of these results are doubtful; see the notes after them.", "structure": {"cell": {"a": 4.32}, "sites": [["Ti", "1a", 0, 0, 0], ["Mo", "3c", 0, 0.5, 0.5], ["N", "1b", 0.5, 0.5, 0.5], ["N", "3d", 0.5, 0, 0]], "relaxed_in": "r²SCAN", "starting_structure": "an ordered model of a disordered alloy, made by putting other elements into a structure from the Materials Project or the Crystallography Open Database and relaxing it with the learned potential PET-OMat"}, "values": {"conductivity_W_per_m_K": null}, "ground_state": {"method": "r²SCAN", "program": "our DFT code", "energy_above_hull_meV_per_atom": 311, "magnetic_order": "ferrimagnetic"}, "notes_on_the_results": {"notes": ["No conductivity was calculated, since the Boltzmann equation needs every phonon to be real.", "The imaginary modes weren't calculated again with more k-points, although too few can make one where the bands are steep.", "There are imaginary modes at 5 of the 6 wavevectors that were calculated. The lowest calculated mode is 298i cm⁻¹ at Γ. It has 73% of its kinetic energy on Mo and 26% on N. N moves furthest. So in r²SCAN the crystal would distort at 0 K, but that functional can invent such a mode in a magnetic metal. In our test it gave a stable ferromagnet (hcp Co) a mode of about 250i cm⁻¹ in two codes, where PBEsol has a real one at 266 cm⁻¹. But 17% of the modes in its spectrum are imaginary, against 1% in that test.", "The remaining notes are on the crystal's structure and ground state.", "Only some starts reach its moments, and DFT often gives such a metal moments that the real one lacks, so this one's may not be real."]}, "run_times": {"this_property": ["Our DFT code, r²SCAN single point (8 atoms, 1,024 k-points, spin-polarised): 25 s on 4 vCPUs (AMD EPYC).", "Our DFT code, r²SCAN single point, 28 runs (spin-polarised): from 33 s (8 atoms, 1,024 k-points) to 2.1 min (16 atoms, 512 k-points) on 16 vCPUs (AMD EPYC), summing to 34 min.", "phonopy, phonon spectrum and thermal properties from given force constants (8 atoms): 2 s on 4 vCPUs (AMD EPYC).", "phonopy, phonon density of states from given force constants (8 atoms): 2 s on 4 vCPUs (AMD EPYC).", "Together these used 9.2 vCPU-hours."]}}